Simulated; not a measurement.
{"formula": "HgZnS2", "space_group": "I-42d", "property": "refractive index and optical absorption", "method": {"name": "r²SCAN by independent particles, moved to HSE06's gap, without excitons, local fields, phonons or spin–orbit coupling", "program": "dft", "known_error": "In our tests on 54 crystals with direct gaps over 1.2 eV, it missed the refractive index measured below the gap by 3% on average, while Abbe numbers were about a quarter too high, and absorption near the edge was often only half the measured."}, "notes": ["The onsets share the error of HSE06's gap. In our tests on 150 semiconductors to which it gave 1 to 4 eV, HSE06 missed the measured gap by 0.3 eV on average, and was up to about 1 eV too narrow in ionic ones."], "caution": "The crystal's structure or ground state is in some doubt; see the notes after the results.", "structure": {"cell": {"a": 5.684, "c": 11.142}, "sites": [["Hg", "4a", 0, 0, 0], ["Zn", "4b", 0, 0, 0.5], ["S", "8d", 0.2844, 0.25, 0.125]], "relaxed_in": "r²SCAN", "starting_structure": "a calculated one from the Alexandria database"}, "values": {"refractive_index_at_long_wavelengths": 2.55, "electronic_permittivity": 6.49, "refractive_index_at_589_nm": 2.78, "refractive_index_at_589_nm_by_polarisation": {"across c": 2.81, "along c": 2.72}, "birefringence_at_long_wavelengths": 0.051, "birefringence_at_589_nm": 0.086, "abbe_number": null, "onset_of_direct_absorption_at_1_per_μm_eV": 1.68, "onset_above_band_gap_eV": 0.06, "onset_of_direct_absorption_at_10_per_μm_eV": 2.88, "direct_absorption_at_589_nm_per_μm": 5.3, "efficiency_of_an_ideal_solar_cell_0.5_μm_thick_by_direct_absorption_percent": 28.1}, "ground_state": {"method": "r²SCAN", "program": "dft", "energy_above_hull_meV_per_atom": 22, "magnetic_order": "none"}, "notes_on_the_results": {"notes": ["Every transition is moved up by 0.64 eV, which makes the least direct gap 1.62 eV, as in HSE06. That is also its band gap.", "The transition across r²SCAN's least direct gap, at Γ, is allowed: its Kane energy 2|p|²/m is 2.51 eV, as a mean over polarisations (0.00 across c and 7.5 along c). Another strong transition lies only 0.06 eV higher, and isn't counted.", "The polarisations' onsets lie close together: their spread, from where one reaches 1 per μm to where all do, is 0.05 eV.", "Up to 9 eV, the mean ε₂, smoothed, has peaks of 7.8 at 4.0 eV, 5.2 at 5.8 eV and 9.4 at 6.8 eV.", "Light of 589 nm lies above the direct gap, so the index there is the real part of a complex one, which we haven't tested and which can change fast with the wavelength. The mean index doesn't rise from 656 nm to 486, where it is 2.81 and 2.78, so it has no Abbe number.", "Sunlight (AM1.5G) offers 24.8 mA/cm² above the band gap of 1.62 eV, of which a film 500 nm thick on a mirror, with no reflection at its front, absorbs 23.1. With only the radiative loss of a perfect absorber with that gap, a film's efficiency would be 28.1%.", "The remaining notes are on the crystal's structure and ground state.", "Without spin–orbit coupling, a narrow gap in r²SCAN of a compound of Sb, Te, Hg or Tl can be too wide as well as too narrow."]}, "run_times": {"this_property": ["HSE06 single point (8 atoms, 75 k-points): 17 s on 16 vCPUs (AMD EPYC).", "r²SCAN single point with independent-particle optics, 2 runs (8 atoms, 200 k-points): 17 s (1 k-point for the optics, 13 empty bands) and 3.1 min (35 empty bands) on 4 vCPUs (AMD EPYC).", "Together these used 18 vCPU-minutes."]}}